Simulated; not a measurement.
{"series": "A surface atom desorbs with its end groups (the surface: Si(111), with one H on each top Si atom; the site: 1; the atom's end groups: X₂; the atom's bonds to the solid: 2; the earlier steps: 1 × HX; what leaves with it: X₂)", "what_changes": "the halogen X", "about": "These values are gathered from the members' own records, and the series may have further members that aren't given here. A pair of members is compared in the methods that have both. The methods disagree on it if two put it in opposite orders, each by more than any stated margin, and it's otherwise too close to tell if one is within that margin. Signs are counted likewise. A percentage is null where the mean size is within the margin. Agreement between methods doesn't show that they're right.", "quantities": [{"quantity": "the barrier from the lowest earlier minimum on the surface to the saddle, in eV", "methods_and_checks": ["Plane-wave PAW DFT on slabs in VASP 6.6.1, with no zero-point terms. A learned potential proposed the structures, r²SCAN+rVV10 converged them, and any other method is a single point on those. Against seven measured activation energies of eliminations from silanes, halodisilanes and germanes in the gas, r²SCAN+rVV10 with zero-point terms was off by 0.18 eV on average (8%), and missed our mark on the changes between like reactions (0.28 eV off, or about 100% of their mean size). On those molecules ωB97M-V (7%) and CCSD(T) (5%) met our marks. Taking SiF₂, SiCl₂, GeCl₂ or GeBr₂ out of a whole dimer on a perfect (100) terrace needed about twice the energy that their measured desorption temperatures imply (2.1 eV or 93% more, for an assumed prefactor of 10¹⁴ per second), which missed our mark, so a real face probably loses them by another route. These checks, and any counts of repeated searches, are from calculations in our DFT code, another code. The quickest 26 of 28 steps that were searched afresh in both codes had the same sort of outcome, though in one a search found only a part of the path. Their r²SCAN+rVV10 barriers and other energies differed by a mean 0.018 eV (under 2%), and by at most 0.05 eV but for two reaction energies (0.13 and 0.28 eV), whose searches probably found different products. The other 2 weren't compared. RPBE has no dispersion term, so can put a state that dispersion binds, as it does a large adsorbed molecule, far too high. The methods' agreement is therefore also counted without it."], "members": [{"member": "Br", "note": "Its own record lists a doubt. Its saddle is very loose, or another motion's.", "r²SCAN+rVV10": 2.68, "HSE06-D3(BJ)": 2.78, "rev-vdW-DF2": 2.26, "RPBE": 1.77}, {"member": "I", "note": "Its own record lists a doubt. Its saddle is very loose, or another motion's.", "r²SCAN+rVV10": 2.4, "HSE06-D3(BJ)": 2.49, "rev-vdW-DF2": 2.03, "RPBE": 1.74}], "agreement": {"margin": 0.03, "all methods but RPBE": {"on_each_member's_sign": {"agree": 2, "disagree": 0}, "on_each_pair's_order": {"agree": 1, "disagree": 0}}, "all methods": {"on_each_member's_sign": {"agree": 2, "disagree": 0}, "on_each_pair's_order": {"agree": 0, "disagree": 0, "too_close_to_tell": 1}}, "HSE06-D3(BJ) against r²SCAN+rVV10": {"on_each_member's_sign": {"agree": 2, "disagree": 0}, "on_each_pair's_order": {"agree": 1, "disagree": 0}, "mean_difference": 0.095, "mean_absolute_difference_as_percent_of_the_mean_size": 3.7, "mean_absolute_difference_in_changes_between_members_as_percent_of_their_mean_size": 3.6}, "rev-vdW-DF2 against r²SCAN+rVV10": {"on_each_member's_sign": {"agree": 2, "disagree": 0}, "on_each_pair's_order": {"agree": 1, "disagree": 0}, "mean_difference": -0.395, "mean_absolute_difference_as_percent_of_the_mean_size": 15.6, "mean_absolute_difference_in_changes_between_members_as_percent_of_their_mean_size": 17.9}, "RPBE against r²SCAN+rVV10": {"on_each_member's_sign": {"agree": 2, "disagree": 0}, "on_each_pair's_order": {"agree": 0, "disagree": 0, "too_close_to_tell": 1}, "mean_difference": -0.785, "mean_absolute_difference_as_percent_of_the_mean_size": 30.9, "mean_absolute_difference_in_changes_between_members_as_percent_of_their_mean_size": 89.3}}}, {"quantity": "the largest rise on the whole way from the reactants to the products, any desorption included, in eV", "methods_and_checks": ["Plane-wave PAW DFT on slabs in VASP 6.6.1, with no zero-point terms. A learned potential proposed the structures, r²SCAN+rVV10 converged them, and any other method is a single point on those. Against seven measured activation energies of eliminations from silanes, halodisilanes and germanes in the gas, r²SCAN+rVV10 with zero-point terms was off by 0.18 eV on average (8%), and missed our mark on the changes between like reactions (0.28 eV off, or about 100% of their mean size). On those molecules ωB97M-V (7%) and CCSD(T) (5%) met our marks. Taking SiF₂, SiCl₂, GeCl₂ or GeBr₂ out of a whole dimer on a perfect (100) terrace needed about twice the energy that their measured desorption temperatures imply (2.1 eV or 93% more, for an assumed prefactor of 10¹⁴ per second), which missed our mark, so a real face probably loses them by another route. These checks, and any counts of repeated searches, are from calculations in our DFT code, another code. The quickest 26 of 28 steps that were searched afresh in both codes had the same sort of outcome, though in one a search found only a part of the path. Their r²SCAN+rVV10 barriers and other energies differed by a mean 0.018 eV (under 2%), and by at most 0.05 eV but for two reaction energies (0.13 and 0.28 eV), whose searches probably found different products. The other 2 weren't compared. RPBE has no dispersion term, so can put a state that dispersion binds, as it does a large adsorbed molecule, far too high. The methods' agreement is therefore also counted without it."], "members": [{"member": "Br", "note": "Its own record lists a doubt.", "r²SCAN+rVV10": 3.07, "HSE06-D3(BJ)": 3.39, "rev-vdW-DF2": 2.7, "RPBE": 1.77}, {"member": "I", "note": "Its own record lists a doubt.", "r²SCAN+rVV10": 2.9, "HSE06-D3(BJ)": 3.37, "rev-vdW-DF2": 2.61, "RPBE": 1.78}], "agreement": {"margin": 0.03, "all methods but RPBE": {"on_each_member's_sign": {"agree": 2, "disagree": 0}, "on_each_pair's_order": {"agree": 0, "disagree": 0, "too_close_to_tell": 1}}, "all methods": {"on_each_member's_sign": {"agree": 2, "disagree": 0}, "on_each_pair's_order": {"agree": 0, "disagree": 0, "too_close_to_tell": 1}}, "HSE06-D3(BJ) against r²SCAN+rVV10": {"on_each_member's_sign": {"agree": 2, "disagree": 0}, "on_each_pair's_order": {"agree": 0, "disagree": 0, "too_close_to_tell": 1}, "mean_difference": 0.395, "mean_absolute_difference_as_percent_of_the_mean_size": 13.2, "mean_absolute_difference_in_changes_between_members_as_percent_of_their_mean_size": 88.2}, "rev-vdW-DF2 against r²SCAN+rVV10": {"on_each_member's_sign": {"agree": 2, "disagree": 0}, "on_each_pair's_order": {"agree": 1, "disagree": 0}, "mean_difference": -0.33, "mean_absolute_difference_as_percent_of_the_mean_size": 11.1, "mean_absolute_difference_in_changes_between_members_as_percent_of_their_mean_size": 47.1}, "RPBE against r²SCAN+rVV10": {"on_each_member's_sign": {"agree": 2, "disagree": 0}, "on_each_pair's_order": {"agree": 0, "disagree": 0, "too_close_to_tell": 1}, "mean_difference": -1.21, "mean_absolute_difference_as_percent_of_the_mean_size": 40.5, "mean_absolute_difference_in_changes_between_members_as_percent_of_their_mean_size": 105.9}}}, {"quantity": "the reaction energy, in eV", "methods_and_checks": ["Plane-wave PAW DFT on slabs in VASP 6.6.1, with no zero-point terms. A learned potential proposed the structures, r²SCAN+rVV10 converged them, and any other method is a single point on those. Against seven measured activation energies of eliminations from silanes, halodisilanes and germanes in the gas, r²SCAN+rVV10 with zero-point terms was off by 0.18 eV on average (8%), and missed our mark on the changes between like reactions (0.28 eV off, or about 100% of their mean size). On those molecules ωB97M-V (7%) and CCSD(T) (5%) met our marks. Taking SiF₂, SiCl₂, GeCl₂ or GeBr₂ out of a whole dimer on a perfect (100) terrace needed about twice the energy that their measured desorption temperatures imply (2.1 eV or 93% more, for an assumed prefactor of 10¹⁴ per second), which missed our mark, so a real face probably loses them by another route. These checks, and any counts of repeated searches, are from calculations in our DFT code, another code. The quickest 26 of 28 steps that were searched afresh in both codes had the same sort of outcome, though in one a search found only a part of the path. Their r²SCAN+rVV10 barriers and other energies differed by a mean 0.018 eV (under 2%), and by at most 0.05 eV but for two reaction energies (0.13 and 0.28 eV), whose searches probably found different products. The other 2 weren't compared. RPBE has no dispersion term, so can put a state that dispersion binds, as it does a large adsorbed molecule, far too high. The methods' agreement is therefore also counted without it."], "members": [{"member": "Br", "note": "Its own record lists a doubt.", "r²SCAN+rVV10": 3.07, "HSE06-D3(BJ)": 3.39, "rev-vdW-DF2": 2.7, "RPBE": 1.58}, {"member": "I", "note": "Its own record lists a doubt.", "r²SCAN+rVV10": 2.9, "HSE06-D3(BJ)": 3.37, "rev-vdW-DF2": 2.61, "RPBE": 1.35}], "agreement": {"margin": 0.03, "all methods but RPBE": {"on_each_member's_sign": {"agree": 2, "disagree": 0}, "on_each_pair's_order": {"agree": 0, "disagree": 0, "too_close_to_tell": 1}}, "all methods": {"on_each_member's_sign": {"agree": 2, "disagree": 0}, "on_each_pair's_order": {"agree": 0, "disagree": 0, "too_close_to_tell": 1}}, "HSE06-D3(BJ) against r²SCAN+rVV10": {"on_each_member's_sign": {"agree": 2, "disagree": 0}, "on_each_pair's_order": {"agree": 0, "disagree": 0, "too_close_to_tell": 1}, "mean_difference": 0.395, "mean_absolute_difference_as_percent_of_the_mean_size": 13.2, "mean_absolute_difference_in_changes_between_members_as_percent_of_their_mean_size": 88.2}, "rev-vdW-DF2 against r²SCAN+rVV10": {"on_each_member's_sign": {"agree": 2, "disagree": 0}, "on_each_pair's_order": {"agree": 1, "disagree": 0}, "mean_difference": -0.33, "mean_absolute_difference_as_percent_of_the_mean_size": 11.1, "mean_absolute_difference_in_changes_between_members_as_percent_of_their_mean_size": 47.1}, "RPBE against r²SCAN+rVV10": {"on_each_member's_sign": {"agree": 2, "disagree": 0}, "on_each_pair's_order": {"agree": 1, "disagree": 0}, "mean_difference": -1.52, "mean_absolute_difference_as_percent_of_the_mean_size": 50.9, "mean_absolute_difference_in_changes_between_members_as_percent_of_their_mean_size": 35.3}}}]}